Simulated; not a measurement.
{"formula": "Bi6GeSe10", "space_group": "R-3m", "property": "surface energy and band edges", "of": {"face": "(0 0 0 1)", "termination": "Se, with Bi at 1.56 Å, Se at 3.51 Å, Bi at 5.45 Å, Se at 7.01 Å, Se at 9.82 Å, Bi at 11.38 Å, Se at 13.34 Å and Ge at 14.89 Å beneath it as cut"}, "method": {"name": "r²SCAN+rVV10 on a slab, with HSE06 for the band edges that are marked so", "program": "dft", "known_error": "In our tests on ten faces, ionisation energies were on average 0.4 eV off in HSE06 and 0.8 in r²SCAN, and up to 1.1 and 1.7 too low (MgO), and seven faces' affinities 0.3 and 0.4 eV off on average, and up to 0.9 and 1.2; the surface energy is untested."}, "notes": ["Layers, chains or molecules can stay where the learned potential left them, with forces under the limit, so the outer atoms' moves are unsure.", "The cut breaks no bond between nearest neighbours.", "The slab is bare and stoichiometric. A learned potential (PET-OMat) chose its cut and starting positions, from which r²SCAN+rVV10 relaxed it, with its middle held. A reconstruction may have been missed.", "The remaining notes are on the crystal's structure and ground state.", "The ground state's band edges weren't searched for again with spin–orbit coupling, so its gap with that may be too wide. The ground state's two gaps alone don't show whether spin–orbit coupling has inverted the bands.", "Without spin–orbit coupling, the gap in r²SCAN+rVV10 of a compound of Pb, Bi or Po can be far wider than the real one, as it is in PbTe and Bi₂Te₃.", "With spin–orbit coupling a gap in r²SCAN+rVV10 is usually too narrow, unless the bands are inverted, so it needn't be nearer the real one than the gap without."], "caution": "Some of these results are doubtful; see the notes after them.", "structure": {"cell": {"a": 4.123, "c": 97.744}, "sites": [["Ge", "3a", 0, 0, 0], ["Bi", "6c", 0, 0, 0.2367], ["Bi", "6c", 0, 0, 0.2974], ["Bi", "6c", 0, 0, 0.4697], ["Se", "6c", 0, 0, 0.0519], ["Se", "6c", 0, 0, 0.1165], ["Se", "6c", 0, 0, 0.181], ["Se", "6c", 0, 0, 0.3492], ["Se", "6c", 0, 0, 0.4139]], "relaxed_in": "r²SCAN+rVV10", "starting_structure": "a guess, made by putting other elements into a known structure and scaling its cell", "slab": {"atoms": 34, "thickness_A": 65.2, "surface_cell": {"a": 4.12, "b": 4.12, "gamma": 120.0}}}, "values": {"surface_energy_J_per_m2": 0.15, "cleavage_energy_meV_per_A2": 19.2, "ionisation_energy_eV": 5.67, "electron_affinity_eV": 5.03, "ionisation_energy_hse06_eV": 5.8, "electron_affinity_hse06_eV": 4.97, "gap_at_face_eV": 0.64, "tensile_surface_stress_averaged_over_directions_N_per_m": 0.2, "outer_atoms_move_out_from_slab_middle_A": {"Se": 0.0}}, "ground_state": {"method": "r²SCAN+rVV10", "program": "dft", "energy_above_hull_meV_per_atom": 12, "magnetic_order": "none"}, "notes_on_the_results": {"notes": ["The values leave out spin–orbit coupling, which takes the crystal's gap from 0.64 to 0.07 eV, and can move both band edges. If it inverts the bands, the real face may have states that cross the gap."]}, "run_times": {"this_property": ["The learned potential PET-OMat, first guess at the structure, which DFT may not use (17 atoms): 9 s on 4 vCPUs (AMD EPYC).", "The learned potential PET-OMat, screening and relaxations of candidate slabs, 2 runs: 4.4 min (at most 173 atoms, 1 face) and 6.6 min (at most 128 atoms, 16 faces) on 16 vCPUs (AMD EPYC).", "r²SCAN+rVV10 relaxation in a fixed cell, 2 runs (36 k-points, cell with vacuum): 8 s (17 atoms, 4 steps) and 18 s (34 atoms, 2 steps) on 16 vCPUs (Intel Xeon).", "r²SCAN+rVV10 single point, 2 runs (17 atoms, cell with vacuum): 20 s (16 k-points) and 32 s (49 k-points) on 4 vCPUs (Intel Xeon).", "r²SCAN+rVV10 single point, 2 runs: 9 s (17 atoms, 98 k-points) and 18 s (34 atoms, 49 k-points, cell with vacuum) on 16 vCPUs.", "r²SCAN+rVV10 single point with band energies (34 atoms, 49 k-points, bands at 16 k-points, cell with vacuum): 20 s on 16 vCPUs (AMD EPYC).", "r²SCAN+rVV10 single point with band energies (17 atoms, 49 k-points, bands at 1 k-point): 18 s on 4 vCPUs (Intel Xeon).", "HSE06 single point with band energies (17 atoms, 49 k-points, bands at 4 k-points): 97 s on 16 vCPUs (Intel Xeon).", "HSE06 single point (17 atoms, 16 k-points, cell with vacuum): 35 s on 16 vCPUs (Intel Xeon).", "Together these used 3.9 vCPU-hours."]}}